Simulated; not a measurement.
{"formula": "KLaHgSe3", "space_group": "Cmcm", "property": "Bader charges", "method": {"name": "r²SCAN+rVV10, with Bader's analysis of the density", "program": "our DFT code", "known_error": "In our tests on over 100 crystals, our DFT code's and VASP's mean charges of an element differed by 0.01 e in the median, and by about 0.3 e at most, in perchlorates, where our DFT code's match a calculation with all the electrons."}, "notes": ["A Bader charge is not an oxidation state: in a salt it's usually smaller, and in an alloy it also counts how the atoms share the space.", "Our own script averages the atoms' charges, and gives any maximum of the density on a bond between two like atoms of a non-metal or metalloid to those atoms.", "The values leave out spin–orbit coupling.", "The remaining notes are on the crystal's structure and ground state.", "The gap in r²SCAN+rVV10 is typically 20 to 30% too narrow, by our tests.", "With spin–orbit coupling a gap in r²SCAN+rVV10 is usually too narrow, so it needn't be nearer the real one than the gap without."], "values": {"mean_charges_e": {"K": 0.83, "La": 1.85, "Hg": 0.2, "Se": -0.96}, "mean_basin_volumes_Å3": {"K": 22.1, "La": 21.7, "Hg": 24.9, "Se": 37.1}}, "structure": {"cell": {"a": 4.377, "b": 14.406, "c": 11.413}, "sites": [["K", "4c", 0, 0.2514, 0.25], ["La", "4a", 0, 0, 0], ["Hg", "4c", 0, 0.5406, 0.25], ["Se", "4c", 0, 0.9242, 0.25], ["Se", "8f", 0, 0.3622, 0.5572]], "relaxed_in": "r²SCAN+rVV10", "starting_structure": "a calculated one from the Open Quantum Materials Database"}, "ground_state": {"method": "r²SCAN+rVV10", "program": "our DFT code", "energy_above_hull_meV_per_atom": 16, "magnetic_order": "none"}, "run_times": {"this_property": ["Our DFT code, r²SCAN+rVV10 single point with Bader charges (12 atoms, 120 k-points): 37 s on 4 vCPUs (Intel Xeon)."]}}